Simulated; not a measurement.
{"formula": "C12H10N2O5Pb", "space_group": "Cc", "property": "spin–orbit splittings at the band edges", "method": {"name": "r²SCAN with spin–orbit coupling", "program": "dft", "known_error": "In our tests on 11 semiconductors with no atom heavier than tellurium, r²SCAN's split-off energies were typically 5% under the measured ones (in Carrier and Wei, arXiv:cond-mat/0403409), while its gaps are usually too narrow, and its spin splittings have had only one test against measurement (Sakano et al., arXiv:1205.3005)."}, "notes": ["The bands, and so the gap, were made self-consistent with spin–orbit coupling, with no atom moved.", "Coordinates of k are in the reciprocal axes of the conventional cell.", "The remaining notes are on the crystal's structure and ground state.", "The gap in r²SCAN+rVV10 is typically 20 to 30% too narrow, by our tests."], "structure": {"cell": {"a": 10.521, "b": 18.333, "c": 7.085, "beta": 111.18}, "sites": [["N", "4a", 0, 0.0209, 0], ["N", "4a", -0.0217, 0.3271, 0.5323], ["H", "4a", 0.018, 0.1331, 1.003], ["H", "4a", 0.0233, 0.2685, 0.7965], ["H", "4a", 0.0787, 0.2905, 0.1437], ["H", "4a", 0.1435, 0.0199, 0.702], ["H", "4a", 0.1647, 0.1766, 0.7078], ["H", "4a", 0.2297, 0.0787, 0.6473], ["H", "4a", 0.2306, 0.4217, 0.7109], ["H", "4a", 0.2899, 0.3463, 0.2343], ["H", "4a", 0.4654, 0.4103, 0.9709], ["H", "4a", 0.4453, 0.1208, 0.7603], ["Pb", "4a", 0.3646, 0.0718, 0.165], ["C", "4a", -0.0065, 0.3329, 0.3536], ["C", "4a", 0.038, 0.2712, 0.653], ["C", "4a", 0.0682, 0.2832, 0.2888], ["C", "4a", 0.1036, 0.4532, 0.0427], ["C", "4a", 0.1168, 0.2198, 0.6021], ["C", "4a", 0.1328, 0.2258, 0.4158], ["C", "4a", 0.2182, 0.1729, 0.3497], ["C", "4a", 0.2416, 0.4613, 0.2056], ["C", "4a", 0.2919, 0.4695, 0.772], ["C", "4a", 0.324, 0.401, 0.287], ["C", "4a", 0.4219, 0.4635, 0.917], ["C", "4a", 0.4512, 0.4125, 0.4349], ["O", "4a", 0.0244, 0.4927, 0.5022], ["O", "4a", 0.0751, 0.3932, 0.9492], ["O", "4a", 0.2206, 0.0535, 0.7649], ["O", "4a", 0.2495, 0.1905, 0.2001], ["O", "4a", 0.2535, 0.1134, 0.4437]], "relaxed_in": "r²SCAN+rVV10", "starting_structure": "a measured one from the Crystallography Open Database"}, "values": {"r²SCAN_gap_without_the_coupling_eV": 3.17, "r²SCAN_gap_with_the_coupling_eV": 3.14, "valence_top_at": "near k = (0.54, 1, −0.4)", "conduction_bottom_at": "near k = (0.62, 0.1, −0.53)", "valence_spin_splitting_meV": 3, "conduction_spin_splitting_meV": 2}, "ground_state": {"method": "r²SCAN+rVV10", "program": "dft", "energy_above_hull_meV_per_atom": 186, "magnetic_order": "none"}, "notes_on_the_results": {"notes": ["Without the coupling, neither edge is a threefold level that lies clear of the other bands, so no split-off energy is given.", "Spins at the valence edge: the band's two branches lie 3.4 meV apart. The edge is a valley away from the k-points at which time reversal makes them meet, so it has no linear coefficient.", "Spins at the conduction edge: the band's two branches lie 1.8 meV apart. The edge lies 0.155 Å⁻¹ from the zone-boundary point k = (0.5, 0.5, −0.5), where time reversal makes them meet, and 5.7 meV lower than the band there. That is more than the splitting, so the edge has been moved by something else, and no linear coefficient describes it."]}, "run_times": {"this_property": ["r²SCAN single point, 2 runs (60 atoms): 17 s (20 k-points) and 30 s (60 k-points) on 16 vCPUs (AMD EPYC).", "r²SCAN single point with band energies, 2 runs (60 atoms, 20 k-points): 27 s (bands at 29 k-points) and 52 s (bands at 62 k-points) on 16 vCPUs (AMD EPYC).", "r²SCAN+SOC single point with band energies (60 atoms, 20 k-points, with a search for the band edges over many further k-points): 2.5 min on 16 vCPUs (AMD EPYC).", "Together these used 74 vCPU-minutes."]}}